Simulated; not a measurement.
{"formula": "BiNF3", "space_group": "C2/c", "property": "relaxed structure and formation energy", "method": {"name": "r²SCAN+rVV10", "program": "dft", "known_error": "On layered crystals in our tests, it missed measured formation enthalpies by 0.08 eV per atom and volumes by 1.9% on average; but in 131 F-rich crystals, r²SCAN+rVV10, mostly without a U, made every volume smaller than the measured one, by 6% on average. Its competing phases and elements may have used any of our builds. Put on one zero, their energies agreed within 0.13 meV per atom in nine of ten, but about one magnetic run in fifty ended in another state."}, "notes": ["The values with spin–orbit coupling rest on a further run, with no atom moved. All the others leave it out. In our tests on four compounds of Pb, formation energies lay 0.12 eV per atom below measured enthalpies on average without the coupling, and 0.03 below with it.", "The hull is built from a list of measured and predicted phases of these elements, in the same method. Most of those were relaxed by a learned potential and then loosely by DFT, which in a few left the potential's cell as it was.", "Without spin–orbit coupling, which lowers free atoms of Tl, Pb, Bi and Po, the cohesive energy is too high.", "A label such as N1 counts that element's sites, in the structure's order.", "The formation energy is relative to rhombohedral Bi, N₂ molecules and F₂ molecules.", "Our list of phases has no other structure of this formula, so none was compared.", "Without spin–orbit coupling, the gap in r²SCAN+rVV10 of a compound of Pb, Bi or Po can be far wider than the real one, as it is in PbTe and Bi₂Te₃.", "With spin–orbit coupling a gap in r²SCAN+rVV10 is usually too narrow, so it needn't be nearer the real one than the gap without."], "caution": "Some of these results are doubtful; see the notes after them.", "values": {"formation_energy_eV_per_atom": -2.025, "energy_above_hull_meV_per_atom": 121, "cohesive_energy_eV_per_atom": 4.03, "band_gap_eV": 5.4, "gap_is_direct": true, "least_direct_gap_eV": 5.4, "density_g_per_cm3": 5.85, "volume_Å3_per_atom": 15.89, "magnetic_order": "none", "formation_energy_with_spin_orbit_eV_per_atom": -1.914, "band_gap_with_spin_orbit_eV": 4.74, "least_direct_gap_with_spin_orbit_eV": 4.74, "dimensions_of_bonding": 3, "is_polar": false, "nearest_neighbours_Å": {"N–N": 1.09, "Bi–F": 2.09}, "neighbours": {"Bi": "7 F at 2.09 to 2.68 Å [1 more F at 2.97 Å]", "N1": "1 N at 1.09 Å", "N2": "1 N at 1.09 Å", "F1": "3 Bi (1 at 2.36, 1 at 2.47 and 1 at 2.68 Å)", "F2": "2 Bi at 2.23 and 2.28 Å (112° apart)", "F3": "2 Bi at 2.09 and 2.36 Å (110° apart)"}, "shortest_distances_of_other_pairs_Å": {"Bi–Bi": 3.65}, "lowest_mixture_of_other_formulas": [{"formula": "BiF3", "space_group": "Pnma", "share_of_atoms": 0.8, "formation_energy_eV_per_atom": -2.671, "structure_is_from": "the Materials Project"}, {"formula": "N2", "space_group": "P4_2/mnm", "share_of_atoms": 0.2, "formation_energy_eV_per_atom": -0.047, "structure_is_from": "the Materials Project"}], "energy_above_that_mixture_meV_per_atom": 121}, "structure": {"cell": {"a": 11.733, "b": 11.145, "c": 4.953, "beta": 101.11}, "sites": [["Bi", "8f", 0.1537, 0.1202, 0.5413], ["N", "4e", 0, 0.5664, 0.25], ["N", "4e", 0, 0.6645, 0.25], ["F", "8f", 0.0761, 0.0842, 0.0721], ["F", "8f", 0.1837, 0.2812, 0.2796], ["F", "8f", 0.2641, -0.0114, 0.8633]], "relaxed_in": "r²SCAN+rVV10", "before_relaxation": {"source": "a calculated one from the Alexandria database", "space_group": "C2/c", "cell": {"a": 11.689, "b": 10.064, "c": 6.901, "beta": 112.26}, "sites": [["Bi", "8f", 0.1611, 0.0931, 0.4948], ["N", "4e", 0, 0.5783, 0.25], ["N", "4e", 0, 0.6889, 0.25], ["F", "8f", 0.0665, 0.1017, 0.127], ["F", "8f", 0.156, 0.3215, 0.4855], ["F", "8f", 0.2332, 0.0775, 0.8582]]}}, "notes_on_the_results": {"notes": ["DFT reaches this structure both by itself and after a learned potential has taken the relaxation's first steps. No distortion of lower symmetry was looked for, except any that an order of spins or orbitals brings, so the crystal may be unstable against one.", "The crystal's relaxation moved far from the starting structure.", "Through its 7 F, Bi shares edges with 5 Bi. That count leaves out N.", "No moments survive from a start with parallel spins.", "The band gap is direct, at the zone-boundary point k = (0.5, 0.5, −0.5). Here k is in the reciprocal axes of the conventional cell."]}, "run_times": {"relaxation_and_ground_state": ["The learned potential PET-MAD, first guess at the structure, which DFT may not use (20 atoms): 18 s on 4 vCPUs (AMD EPYC).", "r²SCAN+rVV10 single point, 2 runs (20 atoms, spin-polarised): 8 s (30 k-points) and 9 s (32 k-points) on 16 vCPUs (AMD EPYC).", "r²SCAN+rVV10 single point (20 atoms, 24 k-points): 13 s on 4 vCPUs (AMD EPYC).", "r²SCAN+rVV10 relaxation, 5 runs (20 atoms): from 7 s (30 k-points, 2 steps) to 24 s (32 k-points, 16 steps) on 16 vCPUs (AMD EPYC), summing to 64 s.", "r²SCAN+rVV10 single point with band energies, 3 runs (20 atoms, 30 k-points): from 6 s (bands at 15 k-points) to 17 s (bands at 90 k-points) on 16 vCPUs (AMD EPYC), summing to 32 s.", "r²SCAN+rVV10+SOC single point with band energies, 2 runs (20 atoms, 24 k-points): 16 s (with a search for the band edges over many further k-points) and 17 s (bands at 10 k-points) on 16 vCPUs (AMD EPYC).", "Together these used 41 vCPU-minutes."]}}